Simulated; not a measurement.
{"formula": "Au3Sn2Sb", "space_group": "C2/c", "property": "relaxed structure and formation energy", "method": {"name": "r²SCAN", "program": "dft", "known_error": "On alloys and other crystals with few anions or none in our tests, it missed measured formation enthalpies by 0.05 eV per atom and volumes by 1.5% on average. Its competing phases and elements may have used any of our builds. Put on one zero, their energies agreed within 0.13 meV per atom in nine of ten, but about one magnetic run in fifty ended in another state."}, "notes": ["The values with spin–orbit coupling rest on a further run, with no atom moved. All the others leave it out.", "The hull is built from a list of measured and predicted phases of these elements, in the same method. Most of those were relaxed by a learned potential and then loosely by DFT, which in a few left the potential's cell as it was.", "In our tests the cohesive energies of 22 transition metals missed by 0.4 eV per atom on average, and a compound carries its elements' errors in proportion.", "The states at the Fermi level are averaged over about 0.1 eV.", "A label such as Au1 counts that element's sites, in the structure's order.", "The formation energy is relative to fcc Au, grey Sn and rhombohedral Sb.", "Our list of phases has no other structure of this formula, so none was compared.", "r²SCAN puts grey tin, the reference for Sn, about 0.1 eV per atom too far below white tin, the metal (against the real difference in Mehl et al., arXiv:2010.07168). So a metal's formation energy can be about 0.1 eV too high for each Sn atom, as our fit to measured intermetallics also finds, with a wide scatter. That changes its energy above the hull only where elemental Sn is a competing phase."], "structure": {"cell": {"a": 11.076, "b": 8.614, "c": 6.877, "beta": 112.34}, "sites": [["Au", "4e", 0, 0.1662, 0.25], ["Au", "8f", 0.1691, 0.3363, 0.0829], ["Sn", "8f", 0.1643, 0.0107, 0.0839], ["Sb", "4e", 0, 0.4856, 0.25]], "relaxed_in": "r²SCAN", "before_relaxation": {"source": "a calculated one from the Alexandria database", "space_group": "C2/c", "cell": {"a": 11.099, "b": 8.827, "c": 6.925, "beta": 112.5}, "sites": [["Au", "4e", 0, 0.1675, 0.25], ["Au", "8f", 0.167, 0.3334, 0.0796], ["Sn", "8f", 0.1657, 0.0103, 0.0852], ["Sb", "4e", 0, 0.4834, 0.25]]}}, "values": {"formation_energy_eV_per_atom": -0.052, "energy_above_hull_meV_per_atom": 50, "cohesive_energy_eV_per_atom": 3.27, "band_gap_eV": 0.0, "states_at_fermi_level_per_eV_per_atom": 0.39, "unenhanced_sommerfeld_coefficient_mJ_per_K2_per_mol_of_atoms": 0.91, "density_g_per_cm3": 10.4, "volume_Å3_per_atom": 25.29, "magnetic_order": "none", "formation_energy_with_spin_orbit_eV_per_atom": -0.06, "band_gap_with_spin_orbit_eV": 0.0, "states_at_fermi_level_with_spin_orbit_per_eV_per_atom": 0.38, "dimensions_of_bonding": 3, "is_polar": false, "nearest_neighbours_Å": {"Au–Sb": 2.75, "Au–Sn": 2.78}, "neighbours": {"Au1": "1 Sb at 2.75 Å, 4 Sn (2 at 2.78 and 2 at 2.83 Å) and 2 Au at 2.93 Å", "Au2": "3 Sn (1 at 2.78, 1 at 2.80 and 1 at 2.84 Å), 2 Sb at 2.80 and 2.85 Å and 2 Au at 2.88 and 2.93 Å", "Sn": "5 Au at 2.78 to 2.84 Å, 3 Sn (1 at 3.38 and 2 at 3.44 Å) and 1 Sb at 3.46 Å", "Sb": "5 Au (1 at 2.75, 2 at 2.80 and 2 at 2.85 Å), 2 Sb at 3.45 Å and 2 Sn at 3.46 Å"}, "lowest_mixture_of_other_formulas": [{"formula": "AuSn", "space_group": "P6_3/mmc", "share_of_atoms": 0.667, "formation_energy_eV_per_atom": -0.13, "structure_is_from": "the Materials Project"}, {"formula": "AuSb2", "space_group": "Pa-3", "share_of_atoms": 0.25, "formation_energy_eV_per_atom": -0.059, "structure_is_from": "the Materials Project"}, {"formula": "Au", "share_of_atoms": 0.083}], "energy_above_that_mixture_meV_per_atom": 50}, "notes_on_the_results": {"notes": ["DFT reaches this structure both by itself and after a learned potential has taken the relaxation's first steps. No distortion of lower symmetry was looked for, except any that an order of spins or orbitals brings, so the crystal may be unstable against one.", "No lower state came from starting with parallel spins."]}, "run_times": {"relaxation_and_ground_state": ["The learned potential PET-MAD, first guess at the structure, which DFT may not use (12 atoms): 13 s on 4 vCPUs (AMD EPYC).", "r²SCAN single point, 3 runs (12 atoms): from 19 s (32 k-points, spin-polarised) to 24 s (5×5×5 k-mesh, light settings) on 4 vCPUs (Intel Xeon), summing to 63 s.", "r²SCAN single point, 3 runs (12 atoms): from 15 s (5×5×5 k-mesh, spin-polarised, light settings) to 27 s (288 k-points) on 16 vCPUs (Intel Xeon), summing to 64 s.", "r²SCAN relaxation, 4 runs (12 atoms): from 10 s (48 k-points, 5 steps) to 26 s (144 k-points, 8 steps) on 16 vCPUs, summing to 75 s.", "r²SCAN single point with band energies (12 atoms, 144 k-points, bands at 221 k-points): 39 s on 16 vCPUs (Intel Xeon).", "r²SCAN single point with density of states (12 atoms, 75 k-points, 600-point k-mesh for the density of states): 11 s on 16 vCPUs (AMD EPYC).", "r²SCAN+SOC single point with density of states (12 atoms, 75 k-points, 600-point k-mesh for the density of states): 80 s on 16 vCPUs (Intel Xeon).", "Together these used 77 vCPU-minutes."]}}